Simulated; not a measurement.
{"formula": "WS2", "space_group": "R3m", "property": "band gap under pressure", "method": {"name": "r²SCAN+rVV10, from cells of slightly less and more volume with the shape and atoms relaxed, at 0 K", "program": "dft", "known_error": "In our tests of r²SCAN on nine mostly stiff crystals without moments, the gap's dE/d ln V was on average 1.0 eV from the measured one and its dE/dP 7 meV per GPa, though a soft crystal's error per GPa can be many times that."}, "notes": ["Its molecules, chains or layers are only weakly bound to one another, so the modulus, and any slope per GPa, is rough.", "The slopes leave out spin–orbit coupling, which can change them.", "The remaining notes are on the crystal's structure and ground state.", "The gap in r²SCAN+rVV10 is typically 20 to 30% too narrow, by our tests.", "With spin–orbit coupling a gap in r²SCAN+rVV10 is usually too narrow, so it needn't be nearer the real one than the gap without."], "structure": {"cell": {"a": 3.172, "c": 18.713}, "sites": [["W", "3a", 0, 0, 0], ["S", "3a", 0, 0, 0.2499], ["S", "3a", 0, 0, 0.4168]], "relaxed_in": "r²SCAN+rVV10", "starting_structure": "a measured one from the Crystallography Open Database"}, "values": {"gap_slope_with_pressure_meV_per_GPa": -97.9, "gap_slope_with_log_volume_eV": 3.85, "least_direct_gap_slope_with_log_volume_eV": -1.05, "hydrostatic_bulk_modulus_GPa": 39.3}, "measured": ["Measured on WS2 (P63/mmc): bulk modulus 61 GPa."], "ground_state": {"method": "r²SCAN+rVV10", "program": "dft", "energy_above_hull_meV_per_atom": 0, "band_gap_eV": 1.16, "band_gap_with_spin_orbit_eV": 1.03, "magnetic_order": "none"}, "notes_on_the_results": {"notes": ["With 2% less and more volume (steps of 0.02 in ln V), and the shape and atoms relaxed, the pressure changes by +0.89 and −0.69 GPa, which is a bulk modulus of 39.3 GPa. Each 1% of volume changes a by 0.09% and c by 0.82%.", "The r²SCAN+rVV10 gap changes by −79 meV when squeezed and by +75 meV when stretched, so dE/d ln V is 3.85 eV and dE/dP is −97.9 meV per GPa.", "The least direct gap changes by +20 meV when squeezed and by −22 meV when stretched, so its dE/d ln V is −1.05 eV and its dE/dP is 26.7 meV per GPa."]}, "run_times": {"this_property": ["r²SCAN+rVV10 relaxation in a fixed cell, 7 runs (3 atoms, 722 k-points): from 12 s (2 steps) to 19 s (3 steps) on 4 vCPUs (AMD EPYC), summing to 1.8 min.", "r²SCAN+rVV10 single point with band energies, 3 runs (3 atoms, 196 k-points, bands at 62 k-points): 4 to 6 s each on 4 vCPUs (AMD EPYC), summing to 14 s.", "Together these used 8.3 vCPU-minutes."]}}